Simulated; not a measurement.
{"formula": "Cs2RbVO4", "space_group": "P2_1/m", "property": "spin–orbit splittings at the band edges", "method": {"name": "r²SCAN with spin–orbit coupling", "program": "dft", "known_error": "In our tests on 11 semiconductors with no atom heavier than tellurium, r²SCAN's split-off energies were typically 5% under the measured ones (in Carrier and Wei, arXiv:cond-mat/0403409), while its gaps are usually too narrow, and its spin splittings have had only one test against measurement (Sakano et al., arXiv:1205.3005)."}, "notes": ["The bands, and so the gap, were made self-consistent with spin–orbit coupling, with no atom moved.", "The crystal has an inversion, which with time reversal keeps every level twofold, so no band's spins are split.", "Coordinates of k are in the reciprocal axes of the conventional cell.", "The remaining notes are on the crystal's structure and ground state.", "In a chromate or an alkali metal's vanadate, the gap in r²SCAN can be too wide, as four were by 15 to 23% in our tests."], "values": {"r²SCAN_gap_without_the_coupling_eV": 4.33, "r²SCAN_gap_with_the_coupling_eV": 4.33, "valence_top_at": "near k = (0.42, 0.33, −0.08)", "conduction_bottom_at": "zone-boundary point k = (0.5, 0, −0.5)", "valence_spin_splitting_meV": 0, "valence_spin_splitting_coefficient_α_eV_Å": 0, "conduction_spin_splitting_meV": 0, "conduction_spin_splitting_coefficient_α_eV_Å": 0}, "structure": {"cell": {"a": 6.868, "b": 6.436, "c": 8.268, "beta": 90.98}, "sites": [["Cs", "2e", 0.0829, 0.25, 0.173], ["Cs", "2e", 0.6816, 0.25, 0.4913], ["Rb", "2e", 0.6083, 0.25, 0.9579], ["V", "2e", 0.1798, 0.25, 0.7254], ["O", "2e", 0.198, 0.25, 0.52], ["O", "2e", 0.9405, 0.25, 0.784], ["O", "4f", 0.2942, 0.0334, 0.8045]], "relaxed_in": "r²SCAN", "starting_structure": "a guess, made by putting other elements into another crystal's structure, and relaxing or resizing it with learned potentials"}, "ground_state": {"method": "r²SCAN", "program": "dft", "energy_above_hull_meV_per_atom": 4, "magnetic_order": "none"}, "notes_on_the_results": {"notes": ["Without the coupling, neither edge is a threefold level that lies clear of the other bands, so no split-off energy is given."]}, "run_times": {"this_property": ["r²SCAN+SOC single point with band energies (16 atoms, 36 k-points, with a search for the band edges over many further k-points): 22 s on 16 vCPUs (AMD EPYC)."]}}